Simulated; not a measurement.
{"material": "amorphous In₂₀As₉Te₇₁", "family": "selector and phase-change alloys", "design": {"base": "Te", "second": "As", "second_percent": 9, "third": "In", "third_percent": 20, "fourth": null, "fourth_percent": 0}, "nominal_atomic_percent": {"As": 9.0, "In": 20.0, "Te": 71.0}, "method": "One cell of this glass, which learned potentials quenched from the melt and DFT then relaxed. One cell's values scatter about the glass's. The melts were cooled under a load, which was chosen to bring six trial glasses near their measured densities. So fast a quench leaves more disorder than a real glass has, and the composition may really crystallise or unmix. VASP then calculated the cells in r²SCAN+rVV10 at one k-point, without spin. A cell counts as relaxed if no force is over 0.15 eV/Å. A learned potential proposes how the ions follow a strain or a field, and directions in which it slides are pinned. That can leave one cell's modulus a fifth too high. The moduli are Voigt's averages, an upper bound. Neighbours are counted within 0.4 Å of the sum of their covalent radii but not across four-membered rings, and their means are over the atoms. The mean bond length averages each kind of bond's median. The formation energy is from the elements' crystals and molecules, whose runs had their own cutoff and k-meshes, with no correction. The electrons' responses are plain r²SCAN's. The spectrum is of independent electrons on a finer mesh, with the empty bands raised by HSE06's shift. Tauc's line is fitted where α is 100,000 to 400,000 per cm. The index is at 1550 nm, from that spectrum alone. The index leaves out the defects' absorption, below the Tauc gap or under 0.25 eV in r²SCAN. A nearly gapless cell's index can be a fifth from the others'.", "check_against_measurements": {"summary": "Against measurements on chalcogenide films and glasses, this method's mean error, and its root-mean-square error in a change, were: density 3% low and 4% (32 cases, and 1 with no value); Young's modulus 14% low and 20% (32 cases); index 7% high and 11% (18 cases); dielectric constant κ 4% high and 24% (8 cases, and 2 with no value); Tauc gap 22% low and 29% (27 cases). Over amorphous materials of all sorts, they were 1% high and 2% for 50 bond lengths, and 1% high and 13% for 53 coordination numbers. Between like materials the Tauc gap did no better than predicting no change. There were too few cases to judge dielectric constant κ. No formation energy or thermal conductivity was compared.", "properties": {"density": {"bar": "met", "least_change_taken_as_resolved": "10%"}, "Young's modulus": {"bar": "missed, with an error in a change of 20%, against a bar of 13% and 44% for predicting no change", "least_change_taken_as_resolved": "22%"}, "refractive index": {"bar": "missed, with an error in a change of 11%, against a bar of 3.5% and 22% for predicting no change", "least_change_taken_as_resolved": "13%"}, "mean bond length": {"bar": "missed, with an error in a change of 2.7% among films, against a bar of 2% and 22% for predicting no change", "least_change_taken_as_resolved": "4%"}, "mean coordination number": {"bar": "missed, with an error in a change of 13% (15% among films), against a bar of 10% and 69% for predicting no change", "least_change_taken_as_resolved": "17%"}}, "failed": {"Tauc gap, between like materials": "an error in a change of 29%, against a bar of 9% and 24% for predicting no change"}}, "atoms_in_the_cell": {"As": 9, "In": 19, "Te": 69}, "density_g_per_cm3": 5.686, "youngs_modulus_gpa": 23.417, "mean_coordination": 2.948, "mean_bond_length_angstrom": 2.84, "formation_energy_ev_per_atom": -0.102, "refractive_index": 4.538, "tauc_gap_ev": 0.737, "bulk_modulus_gpa": 18.006, "shear_modulus_gpa": 9.124, "hse06_gap_between_levels_at_gamma_ev": 1.072, "failures": ["It gave no response to a field. Its Born charges missed their sum rule by over 0.1 e an atom, as a stalled run's can, and it is left out."], "structure_from_the_learned_potential": {"cubic_cell_side_angstrom": 14.922, "positions_angstrom": {"As": [[0.184, 14.897, 12.569], [9.048, 9.761, 12.248], [3.907, 8.383, 7.429], [2.455, 13.858, 12.923], [0.9, 12.546, 7.411], [6.85, 4.79, 2.365], [2.405, 14.602, 0.951], [6.308, 6.989, 10.24], [12.877, 1.37, 2.753]], "In": [[9.299, 5.159, 12.376], [10.804, 5.232, 4.199], [2.749, 2.865, 12.224], [13.108, 4.991, 10.723], [12.329, 12.307, 5.795], [1.59, 10.821, 14.893], [5.474, 1.263, 14.849], [9.257, 13.528, 13.993], [12.358, 4.259, 0.067], [7.134, 11.492, 4.762], [0.088, 7.302, 14.508], [9.432, 2.06, 1.151], [4.893, 8.985, 12.594], [4.842, 13.929, 3.668], [10.34, 8.9, 6.033], [9.016, 0.759, 10.746], [9.169, 12.314, 8.38], [13.6, 3.47, 6.555], [7.782, 5.747, 6.894]], "Te": [[7.293, 12.132, 12.297], [7.606, 10.127, 2.353], [3.232, 6.773, 13.184], [12.606, 8.555, 0.776], [14.53, 4.827, 13.291], [0.079, 12.339, 4.888], [13.601, 9.849, 3.069], [11.964, 13.856, 2.776], [9.907, 10.732, 14.54], [5.707, 5.506, 0.083], [2.169, 8.6, 9.352], [3.029, 5.349, 10.873], [5.544, 9.607, 9.97], [1.865, 6.876, 1.691], [12.725, 10.618, 13.717], [11.984, 6.546, 6.467], [12.5, 7.684, 10.402], [0.722, 1.683, 10.638], [4.323, 11.952, 7.362], [11.323, 11.708, 10.066], [10.935, 7.505, 12.667], [6.083, 13.67, 1.112], [11.185, 3.155, 11.591], [1.035, 1.693, 0.01], [9.662, 4.974, 0.41], [0.23, 4.602, 8.74], [10.989, 3.897, 7.551], [5.082, 2.691, 6.219], [2.564, 0.533, 3.419], [11.003, 1.102, 8.615], [5.111, 6.025, 8.014], [0.042, 7.413, 7.968], [14.41, 0.919, 5.919], [4.436, 0.511, 12.214], [7.415, 8.104, 13.526], [7.808, 3.009, 6.101], [8.577, 6.978, 4.458], [11.165, 14.058, 11.992], [4.817, 7.494, 4.333], [10.64, 2.386, 3.889], [14.885, 4.327, 4.156], [7.268, 2.983, 9.642], [10.276, 14.235, 6.533], [2.247, 7.349, 5.652], [14.591, 12.575, 10.963], [5.001, 9.392, 1.767], [12.355, 10.215, 7.755], [5.041, 1.475, 8.797], [4.343, 11.11, 14.369], [7.053, 14.22, 5.294], [7.119, 13.589, 9.917], [13.094, 5.664, 2.529], [6.771, 2.193, 2.367], [0.478, 9.409, 12.761], [8.779, 6.821, 9.358], [9.212, 14.0, 1.94], [1.503, 9.477, 2.494], [10.702, 10.701, 3.887], [12.195, 1.482, 0.169], [2.423, 12.323, 10.793], [14.038, 14.265, 8.257], [3.491, 3.491, 0.089], [4.241, 11.118, 4.678], [7.942, 10.083, 7.13], [0.231, 13.109, 0.763], [6.614, 4.248, 12.121], [2.879, 14.262, 7.055], [8.119, 1.27, 13.497], [4.59, 4.792, 3.69]]}}, "structure_relaxed_by_dft": {"cubic_cell_side_angstrom": 15.045, "positions_angstrom": {"As": [[0.34, 0.116, 12.809], [9.034, 9.923, 12.239], [3.938, 8.28, 7.455], [2.473, 13.829, 12.977], [1.065, 12.617, 7.443], [6.889, 4.746, 2.364], [2.401, 14.647, 0.973], [6.318, 6.963, 10.377], [12.906, 1.44, 2.775]], "In": [[9.401, 5.27, 12.361], [10.896, 5.354, 4.213], [3.269, 2.887, 11.935], [13.287, 4.983, 10.928], [12.635, 12.353, 6.298], [1.606, 10.933, 0.066], [5.509, 1.151, 14.927], [9.187, 13.666, 14.082], [12.401, 4.476, 0.206], [7.302, 11.608, 4.813], [0.034, 7.468, 14.601], [9.465, 2.138, 1.091], [4.849, 9.003, 12.754], [4.935, 14.047, 3.712], [10.401, 8.954, 6.129], [9.056, 0.769, 10.812], [9.278, 12.445, 8.415], [13.614, 3.452, 6.685], [7.857, 5.874, 6.955]], "Te": [[7.267, 12.227, 12.268], [7.694, 10.252, 2.338], [3.108, 6.842, 13.298], [12.693, 8.686, 0.811], [14.614, 4.901, 13.528], [0.084, 12.41, 4.947], [13.643, 10.054, 3.156], [12.023, 14.032, 2.822], [9.948, 10.857, 14.53], [5.799, 5.42, 0.044], [2.168, 8.603, 9.349], [3.102, 5.549, 10.897], [5.366, 9.559, 10.064], [1.88, 7.07, 1.647], [12.835, 10.791, 13.786], [11.933, 6.51, 6.613], [12.653, 7.68, 10.543], [0.814, 1.849, 10.933], [4.482, 12.134, 7.436], [11.309, 11.815, 10.26], [11.045, 7.619, 12.768], [6.15, 13.723, 1.146], [11.261, 3.186, 11.709], [1.109, 1.621, 14.944], [9.648, 5.059, 0.318], [0.193, 4.61, 8.807], [10.975, 3.713, 7.631], [5.12, 2.907, 6.241], [2.65, 0.566, 3.389], [11.163, 0.988, 8.654], [5.174, 5.951, 8.117], [0.081, 7.324, 7.919], [14.612, 0.977, 6.003], [4.513, 0.254, 12.256], [7.453, 8.178, 13.504], [7.854, 3.125, 6.144], [8.622, 7.086, 4.466], [11.138, 14.257, 12.137], [4.877, 7.459, 4.367], [10.655, 2.499, 3.845], [14.792, 4.093, 4.173], [7.478, 3.073, 9.686], [10.46, 14.3, 6.538], [2.292, 7.246, 5.666], [14.5, 12.371, 10.831], [5.14, 9.456, 1.747], [12.378, 10.148, 8.061], [5.172, 1.747, 8.959], [4.391, 11.168, 14.521], [7.148, 14.376, 5.351], [7.168, 13.704, 9.876], [13.243, 5.898, 2.62], [6.804, 2.138, 2.368], [0.443, 9.636, 12.907], [8.834, 6.879, 9.481], [9.333, 14.184, 1.908], [1.477, 9.601, 2.604], [10.883, 10.981, 4.214], [12.291, 1.662, 0.194], [2.242, 12.361, 10.82], [14.248, 14.23, 8.382], [3.647, 3.429, 14.882], [4.363, 11.262, 4.757], [8.005, 10.198, 7.239], [0.185, 13.187, 0.839], [6.682, 4.286, 12.171], [2.958, 14.402, 7.131], [8.081, 1.34, 13.598], [4.611, 4.779, 3.621]]}}, "run_times": ["melt and quench on a learned NEP in LAMMPS, and an anneal on PET-MAD-S 1.6, 6 runs (97 to 103 atoms): 1,175 to 1,326 s each on 4 vCPUs (AMD EPYC).", "r²SCAN+rVV10 relaxation in VASP, 6 runs (97 to 103 atoms): 598 to 2,977 s each on 16 vCPUs (AMD EPYC, Intel Xeon).", "r²SCAN response to a field in VASP, 3 runs (97 to 103 atoms): 1,366 to 7,911 s each on 16 vCPUs (AMD EPYC, Intel Xeon).", "r²SCAN+rVV10 elastic constants in VASP, 6 runs (97 to 103 atoms): 883 to 1,308 s each on 16 vCPUs (AMD EPYC, Intel Xeon).", "HSE06 levels in VASP, 4 runs (97 to 103 atoms): 171 to 351 s each on 16 vCPUs (AMD EPYC, Intel Xeon).", "r²SCAN optical spectrum in VASP, 4 runs (97 to 103 atoms): 504 to 652 s each on 16 vCPUs (AMD EPYC).", "r²SCAN+rVV10 force constants in VASP, 2 runs (103 atoms): 564 to 965 s each on 16 vCPUs (AMD EPYC).", "r²SCAN response to a field in VASP, with no result: 14,255 s on 16 vCPUs (AMD EPYC)."]}